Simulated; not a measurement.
{"formula": "K(O2)F2", "space_group": "C2/m", "property": "band gap and magnetic moments under pressure", "method": {"name": "r²SCAN+rVV10, from cells of slightly less and more volume with the shape and atoms relaxed, at 0 K", "program": "dft", "known_error": "In our tests of r²SCAN on nine mostly stiff crystals without moments, the gap's dE/d ln V was on average 1.0 eV from the measured one and its dE/dP 7 meV per GPa, though a soft crystal's error per GPa can be many times that, and those tests say nothing of a magnet's slopes."}, "notes": ["Its molecules, chains or layers are only weakly bound to one another, so the modulus, and any slope per GPa, is rough.", "The remaining notes are on the crystal's structure and ground state.", "Where the moments lie on non-metals, the gap in r²SCAN+rVV10 can be far narrower than a hybrid functional's.", "r²SCAN+rVV10 can choose the wrong magnetic order, or give one to a crystal that really has none."], "caution": "Some of these results are doubtful; see the notes after them.", "values": {"gap_slope_with_pressure_meV_per_GPa": -84.4, "gap_slope_with_log_volume_eV": 1.5, "least_direct_gap_slope_with_log_volume_eV": 1.24, "log_moment_slope_with_log_volume": 0.35, "hydrostatic_bulk_modulus_GPa": 17.7}, "structure": {"cell": {"a": 6.445, "b": 4.005, "c": 6.297, "beta": 79.12}, "sites": [["K", "2a", 0, 0, 0], ["O", "4i", 0.409, 0, 0.507], ["F", "4i", 0.302, 0, 0.2189]], "relaxed_in": "r²SCAN+rVV10", "starting_structure": "a calculated one from the Alexandria database"}, "ground_state": {"method": "r²SCAN+rVV10", "program": "dft", "energy_above_hull_meV_per_atom": 54, "band_gap_eV": 1.45, "magnetic_order": "antiferromagnetic"}, "notes_on_the_results": {"notes": ["With 2% less and more volume (steps of 0.02 in ln V), and the shape and atoms relaxed, in the same magnetic order, the pressure changes by +0.38 and −0.33 GPa, which is a bulk modulus of 17.7 GPa. Each 1% of volume changes a by 0.45%, b by 0.19% and c by 0.21%, and the angles too.", "The r²SCAN+rVV10 gap changes by −32 meV when squeezed and by +28 meV when stretched, so dE/d ln V is 1.50 eV and dE/dP is −84.4 meV per GPa.", "The least direct gap changes by −27 meV when squeezed and by +23 meV when stretched, so its dE/d ln V is 1.24 eV and its dE/dP is −70.2 meV per GPa.", "The integral of the spin density's size, which is 0.26 μB per atom, changes by −0.69% when squeezed and by +0.70% when stretched, so d ln m/d ln V is 0.35.", "A small strain leads to a lower energy, so the structure may be unstable, and these results are for it with its symmetry kept."]}, "run_times": {"this_property": ["r²SCAN+rVV10 relaxation in a fixed cell, 9 runs (10 atoms, 252 k-points, spin-polarised): from 13 s (4 steps) to 33 s (5 steps) on 16 vCPUs (Intel Xeon), summing to 3.1 min.", "r²SCAN+rVV10 single point with band energies, 3 runs (10 atoms, 252 k-points, spin-polarised): from 9 s (bands at 74 k-points) to 23 s (bands at 78 k-points) on 16 vCPUs (Intel Xeon), summing to 44 s.", "Together these used 62 vCPU-minutes."]}}